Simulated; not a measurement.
{"formula": "Y2CO", "space_group": "C2/c", "property": "relaxed structure and formation energy", "method": {"name": "r²SCAN", "program": "dft", "known_error": "On compounds other than oxides and halides in our tests, it missed measured formation enthalpies by 0.06 eV per atom and volumes by 1.6% on average. Its competing phases and elements may have used any of our builds. Put on one zero, their energies agreed within 0.13 meV per atom in nine of ten, but about one magnetic run in fifty ended in another state."}, "notes": ["A learned potential took the relaxation's first steps, and DFT finished it. No distortion of lower symmetry was looked for, except any that an order of spins or orbitals brings, so the crystal may be unstable against one.", "The hull is built from a list of measured and predicted phases of these elements, in the same method. Most of those were relaxed by a learned potential and then loosely by DFT, which in a few left the potential's cell as it was.", "In our tests the cohesive energies of 22 transition metals missed by 0.4 eV per atom on average, and a compound carries its elements' errors in proportion.", "A label such as Y1 counts that element's sites, in the structure's order.", "The formation energy is relative to hcp Y (ferromagnetic in r²SCAN, unlike the real metal; the moments lower that metal by about 40 meV per Y atom), graphite and O₂ molecules."], "caution": "Some of these results are doubtful; see the notes after them.", "structure": {"cell": {"a": 7.002, "b": 14.03, "c": 6.082, "beta": 124.99}, "sites": [["Y", "8f", 0.246, 0.0622, 0.2418], ["Y", "8f", 0.2498, 0.1873, 0.7578], ["C", "4e", 0, 0.6864, 0.25], ["C", "4e", 0, 0.9384, 0.25], ["O", "4e", 0, 0.1882, 0.25], ["O", "4e", 0, 0.437, 0.25]], "relaxed_in": "r²SCAN", "before_relaxation": {"source": "a calculated one from the Alexandria database", "space_group": "C2/c", "cell": {"a": 7.035, "b": 14.071, "c": 6.114, "beta": 125.04}, "sites": [["Y", "8f", 0.2462, 0.0622, 0.2423], ["Y", "8f", 0.2498, 0.1873, 0.7577], ["C", "4e", 0, 0.6864, 0.25], ["C", "4e", 0, 0.9384, 0.25], ["O", "4e", 0, 0.1882, 0.25], ["O", "4e", 0, 0.437, 0.25]]}}, "values": {"formation_energy_eV_per_atom": -1.955, "energy_above_hull_meV_per_atom": 0, "cohesive_energy_eV_per_atom": 6.63, "band_gap_eV": 0.0, "states_at_fermi_level_per_eV_per_atom": 0.04, "unenhanced_sommerfeld_coefficient_mJ_per_K2_per_mol_of_atoms": 0.1, "density_g_per_cm3": 5.59, "volume_Å3_per_atom": 15.3, "magnetic_order": "none", "dimensions_of_bonding": 3, "is_polar": false, "nearest_neighbours_Å": {"Y–C": 2.45, "Y–O": 2.48}, "neighbours": {"Y1": "3 C (1 at 2.45 and 2 at 2.47 Å) and 3 O (1 at 2.48, 1 at 2.49 and 1 at 2.53 Å) [YC₃O₃ octahedron]", "Y2": "3 C (1 at 2.45, 1 at 2.46 and 1 at 2.47 Å) and 3 O (2 at 2.49 and 1 at 2.53 Å) [YC₃O₃ octahedron]", "C1": "6 Y (2 at 2.45 and 4 at 2.47 Å)", "C2": "6 Y (2 at 2.45, 2 at 2.46 and 2 at 2.47 Å)", "O1": "6 Y (4 at 2.49 and 2 at 2.53 Å)", "O2": "6 Y (2 at 2.48, 2 at 2.49 and 2 at 2.53 Å)"}, "shortest_distances_of_other_pairs_Å": {"Y–Y": 3.43}, "lowest_mixture_of_other_formulas": [{"formula": "Y3CO2", "space_group": "Immm", "share_of_atoms": 0.75, "formation_energy_eV_per_atom": -2.398, "structure_is_from": "Alexandria"}, {"formula": "Y3C4", "space_group": "P4/mnc", "share_of_atoms": 0.175, "formation_energy_eV_per_atom": -0.475, "structure_is_from": "the Materials Project"}, {"formula": "Y2C", "space_group": "R-3m", "share_of_atoms": 0.075, "formation_energy_eV_per_atom": -0.418, "structure_is_from": "the Materials Project"}], "energy_above_that_mixture_meV_per_atom": -43}, "notes_on_the_results": {"notes": ["The states at the Fermi level are averaged over about 0.1 eV. Its bands overlap so little that this average may be what gives it most of them, so they and the Sommerfeld coefficient are only rough.", "Through its 3 C and 3 O, each Y shares edges with 12 Y, and corners with 6 Y (Y–C/O–Y 178 to 180°).", "Another structure of this formula, one built by analogy with a form of Sc₂CO, in space group R-3m, lies 8 meV per atom above the crystal.", "The relaxed crystal is itself among the listed phases, one from Alexandria.", "No lower state came from starting with parallel spins.", "It has no gap, as the valence and conduction bands overlap, by at least 0.15 eV.", "Its bands, in r²SCAN, touch or overlap only slightly, and that functional can close a real gap."]}, "run_times": {"relaxation_and_ground_state": ["The learned potential PET-MAD, first guess at the structure, which DFT may not use (16 atoms): 12 s on 4 vCPUs (AMD EPYC).", "r²SCAN single point, 2 runs (16 atoms): 14 s (128 k-points, light settings) and 15 s (40 k-points, spin-polarised) on 4 vCPUs (AMD EPYC).", "r²SCAN single point, 3 runs (16 atoms): from 9 s (128 k-points, spin-polarised, light settings) to 13 s (384 k-points) on 16 vCPUs (AMD EPYC), summing to 31 s.", "r²SCAN relaxation (16 atoms, 160 k-points, 5 steps): 13 s on 16 vCPUs (AMD EPYC).", "r²SCAN single point with band energies, 3 runs (16 atoms, 180 k-points): from 9 s (bands at 21 k-points) to 22 s (bands at 293 k-points) on 16 vCPUs (AMD EPYC), summing to 41 s.", "Together these used 25 vCPU-minutes."]}}